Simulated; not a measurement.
{"material": "amorphous SiO₂/largely crystalline HfO₂ with an oxide layer of 75% La and 25% Ac", "family": "dipole layers between amorphous silica and largely crystalline hafnia", "design": {"dopant": "Ac", "codopant": "La", "share": 75}, "added_cations_1e14_per_cm2": {"Ac": 1.81, "La": 5.44}, "method": "Learned potentials made this structure. NEP89 quenched the two films, and PET-MAD relaxed them, and then, with every mass set to 25 u, melted the middle of the stack at 5000 K, held it at 3200 K for 4.5 ps, cooled it to 1400 K in 9 ps and then to 100 K, and relaxed it. r²SCAN at 500 eV (PAW, Γ point, dipole correction) then relaxed it for up to 12 steps, towards 0.12 eV/Å. Atoms tagged 0 stayed where the potentials put them, and those tagged 2 moved as one body. The undoped stacks' and crystalline oxides' values were calculated beforehand in the DFT code, with the same PAW files. A threshold shift is the vacuum step of a blank, which is the same stack with a layer of HfO₂, less this stack's.", "check_against_measurements": "This method missed its check: for six elements, differences between mean shifts were 0.32 V off, where 0.25 was allowed and predicting no change gives 0.44. That supports a large change's direction, and not its size. The other quantities are unchecked. No measured shift was compared for Ac.", "limits": "There is no silicon channel, gate metal or fixed charge, and the layer was put at the interface by hand. The potentials have no explicit long-range electrostatics. PET-MAD's energies favour large dipoles more than r²SCAN's do, so it probably exaggerates differences between layers. The slab's free faces can set its gap. The melt's height is fixed by an assumed volume for each oxide, which the added thickness mostly repeats.", "note": "This is one small glass. Its step scatters from glass to glass by 0.6 to 1.2 V, depending on the layer, so only the mean of many is a prediction. A state's shares are as the DFT code divides it among the atoms, and another division would give other shares.", "zero_of_the_shifts": "The blank only adds HfO₂ to HfO₂, which should shift nothing, yet its vacuum step lies 0.26 ± 0.05 V from that of the stack with no layer, for an unknown cause. So the zero of these shifts is unsure by about that much, and those from the blank were mostly more negative than the measured ones.", "threshold_shift_of_all_cells_V": {"mean": -0.598, "standard_error": 0.068, "cells": 128, "mean_from_the_stack_with_no_layer": -0.333}, "r2SCAN": {"vacuum_step_hafnia_less_silica_eV": -1.006, "slab_gap_eV": 4.053, "highest_filled_state_shares": {"Si": 0.0, "O": 0.92, "Hf": 0.02, "La": 0.03, "Ac": 0.03}, "lowest_empty_state_shares": {"Si": 0.0, "O": 0.4, "Hf": 0.6, "La": 0.0, "Ac": 0.0}, "threshold_shift_V": -0.39, "largest_force_left_eV_per_angstrom": 0.076, "dopants": {"Ac": {"effective_coordination_number": 6.56, "oxygen_bond_angstrom": 2.587, "share_of_its_oxygens_on_Si": 0.33, "share_of_its_oxygens_on_Hf": 0.58}, "La": {"effective_coordination_number": 5.05, "oxygen_bond_angstrom": 2.425, "share_of_its_oxygens_on_Si": 0.58, "share_of_its_oxygens_on_Hf": 0.38}}, "Si_O_Si_bridges": 42, "oxygens_on_one_Si": 12, "O_O_bonds": 0}, "structure_from_the_learned_potentials": {"cell_angstrom": [10.5, 10.5, 30.0], "elements": "Si O O Si O O O O O O O O O O Si O O O O Si O Si O Si O O O Si O O Si O Si Si O O O O O Si O O Si Si Si Si Si O O O O O O Si Si O O O Si Si Si Si O O O O O O Si Si O O O O Hf O O Hf Hf O O Hf O O O O O Hf Hf O O Hf Hf O O Hf O O O O O Hf O O O Hf Hf Hf O O Hf O O O Hf O O O O O O O O Hf O Hf Hf Hf Hf O O O O O O O O Hf Hf Hf Hf O O O La O O La La O O O La O La O Ac O O La O O O Ac", "tags": "10011111001101001000000010101101100110010001010000011001001111001111100122122122222111111222112121112121222112121222112211221121211122121222111111111111111111111111", "positions_angstrom": [[5.551, 5.825, 10.054], [6.033, 1.217, 6.524], [3.886, 8.082, 8.84], [3.019, 5.638, 11.97], [2.738, 4.03, 11.975], [2.143, 10.179, 14.448], [9.208, 0.892, 10.615], [6.247, 4.557, 10.855], [4.447, 2.524, 8.251], [1.002, 2.716, 5.488], [5.294, 0.122, 13.31], [5.942, 5.01, 14.119], [8.086, 0.843, 8.21], [1.288, 7.738, 9.849], [3.244, 1.565, 8.781], [6.092, 9.52, 8.057], [0.77, 8.2, 18.519], [9.304, 9.105, 8.259], [6.905, 5.936, 6.253], [1.547, 9.244, 6.091], [5.449, 5.414, 8.503], [9.769, 4.477, 8.72], [0.288, 3.91, 7.62], [2.596, 6.413, 6.214], [6.826, 2.013, 10.138], [10.462, 9.365, 5.812], [8.555, 9.801, 12.499], [6.982, 0.121, 7.227], [4.853, 2.52, 11.774], [4.068, 5.976, 10.769], [2.14, 1.703, 6.102], [9.546, 7.189, 11.245], [4.44, 5.367, 14.622], [4.805, 9.402, 9.028], [7.857, 9.764, 6.158], [8.992, 3.192, 9.321], [0.663, 10.467, 12.184], [8.753, 5.523, 8.03], [1.642, 5.239, 5.616], [3.253, 2.548, 11.668], [5.622, 3.816, 6.352], [9.032, 7.354, 6.196], [8.516, 5.862, 6.466], [8.501, 2.991, 13.648], [4.952, 2.414, 6.7], [9.603, 0.476, 12.198], [9.152, 8.893, 6.624], [4.192, 6.049, 6.195], [2.104, 0.169, 5.55], [2.278, 7.878, 5.509], [9.487, 4.816, 5.605], [2.762, 1.981, 10.247], [9.506, 1.731, 13.24], [5.515, 5.344, 6.868], [2.284, 7.912, 8.592], [5.348, 9.625, 10.569], [2.138, 6.531, 7.769], [2.01, 1.713, 7.738], [8.317, 1.755, 9.543], [2.141, 10.465, 12.874], [0.443, 6.614, 10.699], [6.304, 3.002, 11.305], [3.814, 0.082, 8.618], [1.738, 9.137, 7.695], [0.112, 5.243, 9.869], [7.361, 2.968, 12.489], [6.602, 7.001, 10.312], [3.236, 9.483, 12.135], [4.924, 9.47, 12.222], [0.465, 4.179, 6.03], [3.65, 2.209, 5.753], [4.603, 6.489, 15.786], [7.415, 10.067, 24.446], [2.167, 3.056, 24.463], [7.804, 7.984, 19.589], [2.167, 10.06, 24.451], [4.61, 6.553, 24.512], [1.636, 8.286, 20.238], [6.039, 3.056, 22.972], [9.854, 3.06, 24.509], [7.414, 3.063, 24.439], [0.794, 10.061, 22.98], [9.856, 6.563, 24.503], [1.324, 3.005, 20.774], [6.625, 1.284, 18.697], [5.782, 8.578, 18.757], [6.237, 3.034, 20.804], [5.287, 3.184, 18.91], [7.734, 4.676, 20.424], [2.167, 6.563, 24.462], [4.61, 3.05, 24.507], [0.796, 3.062, 22.988], [2.143, 4.98, 20.276], [3.334, 9.967, 16.982], [10.179, 4.81, 22.694], [4.86, 10.351, 18.151], [2.203, 8.308, 22.5], [1.016, 10.117, 20.895], [6.034, 10.087, 20.891], [8.557, 9.838, 19.889], [7.451, 8.31, 22.495], [10.338, 7.077, 17.099], [10.178, 8.312, 22.688], [0.912, 6.538, 20.921], [2.206, 4.813, 22.507], [8.709, 8.311, 24.077], [3.459, 1.303, 24.085], [7.546, 0.932, 20.42], [7.693, 7.202, 14.708], [7.453, 4.818, 22.49], [2.333, 1.078, 20.314], [4.61, 10.053, 24.51], [9.476, 5.336, 16.444], [9.856, 10.061, 24.502], [8.706, 1.311, 24.074], [7.45, 1.311, 22.488], [1.099, 1.313, 18.786], [6.774, 4.647, 18.698], [10.178, 1.314, 22.69], [4.923, 1.304, 22.688], [3.507, 4.081, 14.934], [8.736, 6.333, 20.17], [4.928, 4.807, 22.697], [3.459, 8.303, 24.085], [8.853, 2.94, 20.278], [4.78, 8.18, 20.462], [8.706, 4.81, 24.077], [7.441, 1.672, 16.73], [6.04, 10.056, 22.977], [3.747, 4.257, 19.428], [7.773, 2.768, 15.071], [4.002, 1.485, 19.123], [2.203, 1.315, 22.5], [4.926, 8.304, 22.694], [2.676, 1.552, 12.806], [7.416, 6.562, 24.456], [5.844, 0.245, 16.401], [0.797, 6.561, 22.985], [6.045, 6.557, 22.982], [3.462, 4.804, 24.09], [10.439, 2.938, 19.029], [6.188, 6.769, 20.787], [3.358, 9.625, 19.927], [0.828, 4.67, 18.779], [7.485, 6.179, 12.766], [9.24, 2.23, 17.583], [1.554, 6.228, 16.275], [7.201, 5.617, 16.369], [0.815, 4.318, 15.283], [5.601, 2.909, 16.916], [1.526, 6.251, 11.865], [5.775, 8.193, 12.739], [7.116, 9.421, 14.532], [1.538, 2.249, 15.869], [8.195, 8.76, 10.146], [3.557, 6.157, 13.41], [3.871, 1.72, 15.268], [8.345, 7.558, 17.753], [8.507, 0.188, 15.942], [2.759, 8.027, 15.596], [0.276, 8.482, 15.83], [3.267, 6.95, 20.097], [9.262, 4.401, 13.614], [0.349, 0.273, 16.571]]}, "structure_after_r2SCAN": {"cell_angstrom": [10.5, 10.5, 30.0], "elements": "Si O O Si O O O O O O O O O O Si O O O O Si O Si O Si O O O Si O O Si O Si Si O O O O O Si O O Si Si Si Si Si O O O O O O Si Si O O O Si Si Si Si O O O O O O Si Si O O O O Hf O O Hf Hf O O Hf O O O O O Hf Hf O O Hf Hf O O Hf O O O O O Hf O O O Hf Hf Hf O O Hf O O O Hf O O O O O O O O Hf O Hf Hf Hf Hf O O O O O O O O Hf Hf Hf Hf O O O La O O La La O O O La O La O Ac O O La O O O Ac", "tags": "10011111001101001000000010101101100110010001010000011001001111001111100122122122222111111222112121112121222112121222112211221121211122121222111111111111111111111111", "positions_angstrom": [[5.593, 5.721, 10.068], [6.033, 1.217, 6.524], [3.886, 8.082, 8.84], [3.041, 5.526, 11.945], [2.667, 3.933, 11.979], [2.267, 9.921, 14.328], [9.32, 0.882, 10.519], [6.311, 4.428, 10.811], [4.447, 2.524, 8.251], [1.002, 2.716, 5.488], [5.342, 0.028, 13.236], [6.099, 4.782, 13.879], [8.086, 0.843, 8.21], [1.307, 7.731, 9.852], [3.244, 1.565, 8.781], [6.092, 9.52, 8.057], [1.23, 7.832, 18.186], [9.304, 9.105, 8.259], [6.905, 5.936, 6.253], [1.547, 9.244, 6.091], [5.449, 5.414, 8.503], [9.769, 4.477, 8.72], [0.288, 3.91, 7.62], [2.596, 6.413, 6.214], [6.842, 1.904, 10.13], [10.462, 9.365, 5.812], [8.6, 9.775, 12.345], [6.982, 0.121, 7.227], [4.844, 2.468, 11.752], [4.097, 5.83, 10.747], [2.14, 1.703, 6.102], [9.58, 7.172, 11.222], [4.628, 5.091, 14.475], [4.805, 9.402, 9.028], [7.857, 9.764, 6.158], [8.958, 3.21, 9.316], [0.733, 10.299, 12.078], [8.753, 5.523, 8.03], [1.642, 5.239, 5.616], [3.243, 2.466, 11.679], [5.622, 3.816, 6.352], [9.032, 7.354, 6.196], [8.516, 5.862, 6.466], [8.66, 2.892, 13.485], [4.952, 2.414, 6.7], [9.711, 0.404, 12.07], [9.152, 8.893, 6.624], [4.192, 6.049, 6.195], [2.104, 0.169, 5.55], [2.278, 7.878, 5.509], [9.487, 4.816, 5.605], [2.742, 1.95, 10.241], [9.703, 1.678, 13.082], [5.515, 5.344, 6.868], [2.284, 7.912, 8.592], [5.435, 9.575, 10.532], [2.138, 6.531, 7.769], [2.01, 1.713, 7.738], [8.346, 1.739, 9.532], [2.202, 10.313, 12.783], [0.481, 6.598, 10.694], [6.323, 2.882, 11.308], [3.814, 0.082, 8.618], [1.738, 9.137, 7.695], [0.128, 5.23, 9.862], [7.398, 2.737, 12.469], [6.651, 6.887, 10.323], [3.3, 9.399, 11.973], [4.968, 9.375, 12.161], [0.465, 4.179, 6.03], [3.65, 2.209, 5.753], [4.833, 6.145, 15.687], [7.91, 9.678, 24.147], [2.662, 2.667, 24.164], [8.203, 7.686, 19.351], [2.662, 9.672, 24.152], [5.106, 6.164, 24.213], [2.079, 7.906, 19.906], [6.534, 2.667, 22.673], [10.35, 2.671, 24.21], [7.91, 2.674, 24.14], [1.289, 9.672, 22.681], [10.351, 6.174, 24.204], [1.763, 2.625, 20.487], [6.997, 0.952, 18.442], [6.187, 8.198, 18.498], [6.703, 2.664, 20.532], [5.705, 2.833, 18.671], [8.192, 4.349, 20.124], [2.662, 6.174, 24.163], [5.106, 2.662, 24.208], [1.292, 2.674, 22.69], [2.554, 4.6, 19.972], [3.737, 9.582, 16.78], [10.675, 4.422, 22.395], [5.253, 9.981, 17.939], [2.698, 7.92, 22.201], [1.464, 9.712, 20.608], [6.547, 9.691, 20.594], [9.027, 9.533, 19.549], [7.946, 7.922, 22.196], [10.631, 6.696, 16.856], [10.673, 7.923, 22.389], [1.36, 6.174, 20.623], [2.701, 4.424, 22.208], [9.204, 7.922, 23.778], [3.954, 0.915, 23.786], [8.014, 0.61, 20.11], [7.853, 6.958, 14.541], [7.948, 4.43, 22.192], [2.747, 0.697, 20.025], [5.105, 9.664, 24.211], [9.759, 4.975, 16.224], [10.351, 9.672, 24.204], [9.201, 0.922, 23.775], [7.945, 0.923, 22.189], [1.492, 0.911, 18.533], [7.193, 4.285, 18.429], [10.674, 0.925, 22.391], [5.418, 0.915, 22.389], [3.722, 3.775, 14.718], [9.171, 6.014, 19.871], [5.424, 4.418, 22.398], [3.954, 7.914, 23.786], [9.316, 2.61, 20.021], [5.198, 7.761, 20.182], [9.202, 4.422, 23.778], [7.776, 1.402, 16.483], [6.536, 9.668, 22.678], [4.181, 3.91, 19.176], [8.119, 2.749, 14.997], [4.394, 1.136, 18.857], [2.698, 0.927, 22.201], [5.422, 7.916, 22.395], [2.684, 1.418, 12.775], [7.911, 6.173, 24.157], [6.197, -0.038, 16.192], [1.292, 6.173, 22.686], [6.54, 6.168, 22.683], [3.957, 4.415, 23.791], [10.872, 2.549, 18.733], [6.63, 6.366, 20.516], [3.817, 9.25, 19.686], [1.238, 4.29, 18.493], [7.703, 5.985, 12.574], [9.545, 1.808, 17.421], [1.83, 5.863, 16.03], [7.462, 5.218, 16.111], [1.107, 3.969, 15.001], [5.946, 2.626, 16.676], [1.584, 6.218, 11.841], [5.765, 8.077, 12.682], [7.264, 9.161, 14.381], [1.734, 1.978, 15.769], [8.149, 8.736, 10.122], [3.646, 5.974, 13.38], [4.11, 1.41, 15.168], [8.69, 7.264, 17.524], [8.787, 0.014, 15.516], [3.005, 7.694, 15.42], [0.489, 8.076, 15.561], [3.697, 6.557, 19.764], [9.365, 4.314, 13.297], [0.588, -0.112, 16.355]]}, "run_times": ["melt and quench of 2 cells with the learned potential PET-MAD, 64 runs (164 atoms): 1,995 to 6,386 s each on 4 vCPUs (AMD EPYC, Intel Xeon).", "r²SCAN relaxation, 128 runs (164 atoms): 280 to 3,078 s each on 16 vCPUs (AMD EPYC, Intel Xeon).", "HSE06 single point, 4 runs (164 atoms): 790 to 1,304 s each on 16 vCPUs (AMD EPYC, Intel Xeon)."]}